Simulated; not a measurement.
{"title": "On fluorinated monoclinic HfO₂(-111), with 18.3 F per nm², one Hf atom takes 3 CF₃COO in exchange for the surface's halide", "sort": "ligand exchange", "process": "A model of a step in thermal atomic layer etching. Materials and reagents are varied systematically, so this pair needn't be a known or workable etch.", "surface": "fluorinated monoclinic HfO₂(-111), with 18.3 F per nm². The reacting atom is one of the top Hf atoms, chosen for its bonds to F. As prepared it has 5 F and 3 O as neighbours, of which 1 F is terminal. But the starting surface here is a rebuilt form that a search found, 1.19 eV below the prepared one in r²SCAN+rVV10, in which the Hf atom has already come out onto the surface, 6.3 Å from its site, and has 6 F as neighbours. An O and an F have also traded sites 8 Å from that atom, which gives 0.2 eV of that gain.", "notation": "Each energy is that of its equation's right side less the left, so it's negative where energy is released. What isn't in square brackets is a gas.", "series": [{"series": "On fluorides and fluorinated surfaces, a metal atom takes 3 CF₃COO in exchange for the surface's halide", "what_changes": "the surface", "here": "fluorinated monoclinic HfO₂(-111), with 18.3 F per nm²"}, {"series": "On fluorinated monoclinic HfO₂(-111), with 18.3 F per nm², one Hf atom takes 3 of an anionic ligand in exchange for the surface's halide", "what_changes": "the ligand", "here": "CF₃COO"}, {"series": "On fluorinated monoclinic HfO₂(-111), with 18.3 F per nm², one Hf atom takes one CF₃COO after another", "what_changes": "their number", "here": 3}], "method": {"slab": "The slab was cut from the bulk crystal, with 3 trilayers, of which the lowest is held. Some of the top layer's O were each exchanged for two F, at places that were sought with the learned potential PET-MAD and ranked in r²SCAN+rVV10. That layer is an oxyfluoride, with about a quarter of the F below the surface. Its back has the same ending, which is held too. For this record DFT relaxed all but the 48 held atoms of the slab's 132 (Hf₃₆O₄₈F₄₈), in a periodic cell of 11.87 by 12.09 Å at 114° (1.31 nm²) that is 30 Å high.", "dft": "Plane-wave PAW DFT in our DFT code, with a cutoff of 570 eV (around which the plane waves fade out), the Γ point alone, Gaussian smearing of 0.02 eV and a dipole correction. Each gas is one molecule in a box, at the same cutoff. Structures were converged on r²SCAN+rVV10's own forces, to 0.03 eV/Å unless a doubt says otherwise, by our optimiser, in which a learned potential only chooses the next point. Each energy is then a single point with a search for lower electronic states, magnetic ones included. The values in HSE06-D3(BJ), rev-vdW-DF2, RPBE and ωB97M-V are such single points on r²SCAN+rVV10's structures, and not those methods' own minima or saddles. RPBE has no dispersion term, so can put a state that dispersion binds, as it does a large adsorbed molecule, far too high.", "search": "Each changed surface was searched with the potential PET-MAD-S 1.6, learned from r²SCAN without spin, with D3(BJ) added, in 480 to 816 relaxations from random starts, short hot dynamics, ligands placed anew and hops of anions. Only forms in which every ligand is whole and bonded to the reacting atom, and no other metal atom has moved by over 1.6 Å, were counted. Those counts include a deeper search, from new starts and with more moves of anions, for the starting surface, the surface with 2 CF₃COO on its Hf atom and 2 F fewer, the surface with 3 CF₃COO on its Hf atom and 3 F fewer and the surface without its Hf atom and 4 F. The prepared surface stays the start unless DFT puts another form over 0.1 eV lower. A further search began from a form of the state before that DFT had relaxed. More starts were then made from these states' forms and their relatives' (with other ligands, or more or fewer, on this slab or a like one), and most were first relaxed and ranked with a second learned potential. Such a start led DFT to the given form of [the starting surface], [the surface with 2 CF₃COO on its Hf atom and 2 F fewer], [the surface with 3 CF₃COO on its Hf atom and 3 F fewer] and [the surface without its Hf atom and 4 F]. This record's counts and times leave out that ranking, and the starts that weren't kept. Molecules' shapes and spins were searched with the learned potential OrbMol-v2. DFT relaxed the lowest one or few of each, and its own lowest is given. A lower form may exist."}, "known_errors": ["This sort missed our check against the temperatures at which chlorosilanes and TiCl₄ begin to etch fluoride powders, which tests only an order. Over 17 cases, the energy of an atom's whole removal from one flat face in r²SCAN+rVV10 put 28 of 38 like pairs (74%) in the measured order, where the mark was 75% and chance gives 50%. Those cases rest on seven slabs, and no other ligand or sort of surface was tested.", "A search with twice the effort and another seed led DFT to a form of one of the changed surfaces over 0.1 eV lower in 11 of 46 repeated cases (by up to 1.33 eV). Those repeats were made without any deeper search. On halides, slabs with 1.5 to 2.1 times the atoms changed 12 cases' energies by 0.076 eV on average (2.1% of their mean size), and by at most 0.22. VASP, on the same structures and where it found the same total moments, changed 26 cases' energies by 0.035 eV on average (1.3% of their mean size), and by at most 0.18. A finer k-mesh changed 24 cases' energies by 0.007 eV on average (0.2% of their mean size), and by at most 0.08.", "With two or more ligands on the atom, one search alone can miss a far lower form. ", "Molecules and crystals passed our check of the changes between like cases, against measured or tabulated enthalpies, which include the vibrations that these energies lack. r²SCAN+rVV10's mean errors, with their shares of the enthalpies' mean size, were 0.17 eV (5%) for 19 sublimations of halides, 0.10 eV (9%) for 13 gaseous dimers and adducts, 0.31 eV (33%) for 9 gas reactions that each exchange two to four F for Cl (half of it from InF₃ alone) and 0.33 eV (35%) for 4 reactions that form gaseous acetylacetonates. In the first two groups its values mostly lie above the enthalpies. On r²SCAN+rVV10's structures the four shares were 4, 8, 50 and 52% in HSE06-D3(BJ); 11, 10, 39 and 46% in rev-vdW-DF2; 43, 42, 41 and 53% in RPBE; 4, 5, 35 and 24% in ωB97M-V.", "Energies are electronic ones, extrapolated to no smearing, with no zero-point, thermal or entropy terms and no spin–orbit coupling. They hold for this slab and coverage, and the slab's size wasn't varied for this case.", "These are differences between minima. No barrier was calculated, nor any decomposition of the ligands, and each gas is the one written molecule, though some would condense or form larger ones."], "doubts": ["Some of these results are doubtful; see the notes after them."], "values": [{"quantity": "energy to take up the last ligand from its acid", "definition": "[the surface with 2 CF₃COO on its Hf atom and 2 F fewer] + CF₃COOH → [the surface with 3 CF₃COO on its Hf atom and 3 F fewer] + HF", "eV": {"r²SCAN+rVV10": -0.37, "HSE06-D3(BJ)": -0.21, "rev-vdW-DF2": -0.22, "ωB97M-V": -0.52}}, {"quantity": "energy for the atom to leave with its ligands", "definition": "[the surface with 3 CF₃COO on its Hf atom and 3 F fewer] → [the surface without its Hf atom and 4 F] + HfF(CF₃COO)₃", "eV": {"r²SCAN+rVV10": 4.25, "HSE06-D3(BJ)": 3.95, "rev-vdW-DF2": 3.23, "RPBE": 0.02, "ωB97M-V": 4.46}, "agreement": "The 4 methods with dispersion agree on the sign, and span 1.23 eV, or 29% of r²SCAN+rVV10's value."}, {"quantity": "energy for the atom to leave as its plain halide", "definition": "[the starting surface] → [the surface without its Hf atom and 4 F] + HfF₄", "eV": {"r²SCAN+rVV10": 2.78, "HSE06-D3(BJ)": 2.59, "rev-vdW-DF2": 2.19, "RPBE": 1.03, "ωB97M-V": 2.87}, "agreement": "The 4 methods with dispersion agree on the sign, and span 0.68 eV, or 24% of r²SCAN+rVV10's value. RPBE, without dispersion, has the same sign as r²SCAN+rVV10."}, {"quantity": "energy of the whole removal from this site", "definition": "[the starting surface] + 3 CF₃COOH → [the surface without its Hf atom and 4 F] + HfF(CF₃COO)₃ + 3 HF", "eV": {"r²SCAN+rVV10": 3.22, "HSE06-D3(BJ)": 3.12, "rev-vdW-DF2": 2.85, "RPBE": 2.26, "ωB97M-V": 3.25}, "agreement": "The 4 methods with dispersion agree on the sign, and span 0.40 eV, or 12% of r²SCAN+rVV10's value. RPBE, without dispersion, has the same sign as r²SCAN+rVV10."}], "notes": ["With 2 CF₃COO, 1 of the surface's own O has changed site. That state's energy includes this, on which the methods can differ much.", "With 2 CF₃COO, the Hf atom has moved 5.9 Å from its place in the rebuilt surface.", "With 3 CF₃COO, 1 of the surface's own O has changed site. That state's energy includes this, on which the methods can differ much.", "With 3 CF₃COO, the Hf atom has moved 5.7 Å from its place in the rebuilt surface."], "states": {"about": "All of these are r²SCAN+rVV10's, unless a key names another method. An atom's number is its place in the cell, and a bonded neighbour is any atom within about 1.3 times the sum of the covalent radii. A slab's gap and edges are those of the whole thin slab at its k-points, surface states and underside included, so they aren't the material's own. Where a molecule has no bound empty level, its LUMO is a state of its box. The dipole is the whole cell's, and is positive where its positive end is on top. Numbers differ from state to state. Positions are those of the reacting atom, its ligands and their bonded neighbours, or of the atoms around a vacancy, with the vacuum along +z.", "each": [{"state": "the starting surface", "formula": "Hf₃₆O₄₈F₄₈", "other_starts_relaxed_by_dft_lie_higher_by_eV": [0.22, 0.35, 0.62, 0.67, 0.68, 0.76, 0.77, 0.9, 1.19], "bonded_neighbours_Å": {"Hf112": "F127 1.88, F131 1.89, F95 1.89, F125 2.19, F130 2.20, F128 2.22"}, "bonds_that_tie_it_to_the_surface_Å": {"Hf112": [2.19, 2.2, 2.22]}, "bader_charges_e": {"Hf112": 2.85}, "gap_eV": {"r²SCAN+rVV10": 5.09, "HSE06-D3(BJ)": 6.27}, "band_edges_from_the_vacuum_eV": {"r²SCAN+rVV10": {"highest_filled": -9.91, "lowest_empty": -4.83}, "HSE06-D3(BJ)": {"highest_filled": -10.78, "lowest_empty": -4.51}}, "dipole_e_Å": -0.24, "positions_Å": "F95 0.26 -3.77 18.75; Hf112 -0.50 -2.18 18.07; F125 -1.22 -0.74 16.59; F127 -1.98 -1.86 19.19; F128 0.85 -2.43 16.33; F130 -1.84 -3.41 16.84; F131 0.70 -0.86 18.68"}, {"state": "the surface with 2 CF₃COO on its Hf atom and 2 F fewer", "formula": "Hf₃₆C₄O₅₂F₅₂", "other_starts_relaxed_by_dft_lie_higher_by_eV": [0.05, 0.07, 0.5, 1.52, 1.52, 1.52, 1.66], "bonded_neighbours_Å": {"Hf111": "F124 1.88, F129 1.89, F118 2.10, F127 2.11, O144 2.11, O131 2.18"}, "bonds_that_tie_it_to_the_surface_Å": {"Hf111": [2.1, 2.11]}, "ligands'_bonds_to_metal_atoms_Å": ["CF₃COO: O131–Hf111 2.18, O137–Hf102 2.10", "CF₃COO: O138–Hf104 2.13, O144–Hf111 2.11"], "rise_from_its_starting_place_Å": -0.49, "bader_charges_e": {"Hf111": 2.86, "O131": -1.27, "O137": -1.27, "O138": -1.29, "O144": -1.24, "sum over the ligands": -1.41}, "gap_eV": {"r²SCAN+rVV10": 4.99, "HSE06-D3(BJ)": 6.26}, "dipole_e_Å": 0.12}, {"state": "the surface with 3 CF₃COO on its Hf atom and 3 F fewer", "formula": "Hf₃₆C₆O₅₄F₅₄", "other_starts_relaxed_by_dft_lie_higher_by_eV": [0.14, 0.14, 0.24, 0.45, 0.6, 2.17, 2.39, 2.65, 2.68], "bonded_neighbours_Å": {"Hf111": "F128 1.89, F126 2.05, F118 2.11, O143 2.06, O130 2.06, O144 2.07"}, "bonds_that_tie_it_to_the_surface_Å": {"Hf111": [2.05, 2.11]}, "ligands'_bonds_to_metal_atoms_Å": ["CF₃COO: O130–Hf111 2.06, O136–Hf102 2.18", "CF₃COO: O137–Hf103 2.19, O143–Hf111 2.06", "CF₃COO: O144–Hf111 2.07, O150–Hf104 2.17"], "rise_from_its_starting_place_Å": -0.37, "bader_charges_e": {"Hf111": 2.87, "O130": -1.27, "O136": -1.26, "O137": -1.26, "O143": -1.26, "O144": -1.26, "O150": -1.25, "sum over the ligands": -2.09}, "gap_eV": {"r²SCAN+rVV10": 4.64, "HSE06-D3(BJ)": 5.88}, "band_edges_from_the_vacuum_eV": {"r²SCAN+rVV10": {"highest_filled": -8.98, "lowest_empty": -4.34}, "HSE06-D3(BJ)": {"highest_filled": -9.85, "lowest_empty": -3.96}}, "dipole_e_Å": 0.38, "positions_Å": "Hf102 4.57 3.27 14.61; Hf103 -1.83 -0.22 14.71; Hf104 -1.28 6.94 14.67; Hf111 0.93 3.34 17.70; F118 0.69 2.46 15.79; F126 1.87 4.66 16.45; F128 1.18 4.09 19.41; O130 2.81 2.51 17.86; C131 4.07 2.66 17.74; C132 4.93 2.21 18.94; F133 6.14 1.84 18.55; F134 4.36 1.23 19.62; F135 5.05 3.28 19.75; O136 4.65 3.19 16.79; O137 -0.93 0.06 16.68; C138 -0.39 0.41 17.74; C139 -0.01 -0.67 18.79; F140 1.32 -0.76 18.83; F141 -0.53 -1.84 18.49; F142 -0.45 -0.29 19.99; O143 -0.09 1.60 18.09; O144 -0.64 4.67 17.46; C145 -0.89 5.89 17.63; C146 -1.38 6.35 19.03; F147 -0.40 7.05 19.61; F148 -1.68 5.30 19.79; F149 -2.46 7.12 18.90; O150 -0.78 6.80 16.78"}, {"state": "CF₃COOH", "formula": "C₂HO₂F₃", "bonded_neighbours_Å": {"H1": "O2 0.97"}, "bader_charges_e": {"H1": 0.61, "O8": -1.18}}, {"state": "HF", "formula": "HF", "bonded_neighbours_Å": {"H1": "F2 0.92"}, "bader_charges_e": {"H1": 0.72, "F2": -0.72}}, {"state": "the surface without its Hf atom and 4 F", "formula": "Hf₃₅O₄₈F₄₄", "other_starts_relaxed_by_dft_lie_higher_by_eV": [0.29, 0.32, 0.35, 0.35, 0.69, 0.93, 1.0, 1.0, 1.02, 1.18], "bonded_neighbours_Å": {"F124": "Hf105 1.89", "F126": "Hf111 1.89", "F121": "Hf103 1.89", "Hf105": "F124 1.89, F100 2.22, O93 2.11, O110 2.14, O88 2.18, O86 2.21, O80 2.23", "F123": "Hf106 1.90", "Hf112": "F127 1.87, F116 2.10, F99 2.22, F113 2.43, O85 2.05, O110 2.12, O88 2.14", "Hf106": "F123 1.90, F119 2.18, O89 2.10, O108 2.12, O85 2.14, O91 2.23, O79 2.27"}, "gap_eV": {"r²SCAN+rVV10": 5.04, "HSE06-D3(BJ)": 6.23}, "dipole_e_Å": -0.01, "positions_Å": "Hf105 -3.50 9.35 14.50; Hf106 2.61 13.06 14.53; Hf112 -0.61 10.79 15.18; F121 -6.46 10.78 16.63; F123 2.82 12.85 16.41; F124 -3.72 9.42 16.38; F126 -7.11 7.24 16.94"}, {"state": "HfF(CF₃COO)₃", "formula": "HfC₆O₆F₁₀", "other_starts_relaxed_by_dft_lie_higher_by_eV": [0.11], "bonded_neighbours_Å": {"Hf1": "F2 1.88, O16 2.17, O3 2.17, O23 2.18, O9 2.23, O10 2.23, O17 2.23, C11 2.53, C4 2.53, C18 2.53"}, "bader_charges_e": {"Hf1": 2.76, "F2": -0.68, "O3": -1.21, "O9": -1.21, "O10": -1.21, "O16": -1.21, "O17": -1.23, "O23": -1.2}, "homo_lumo_gap_eV": {"r²SCAN+rVV10": 5.62, "HSE06-D3(BJ)": 7.06}, "positions_Å": "Hf1 10.27 8.04 9.04; F2 9.43 6.39 8.70; O3 9.44 9.31 7.49; C4 8.45 9.59 8.23; C5 7.38 10.56 7.68; F6 6.34 10.64 8.50; F7 7.93 11.78 7.55; F8 6.97 10.15 6.48; O9 8.36 9.11 9.38; O10 12.23 7.10 9.55; C11 12.64 7.41 8.41; C12 14.07 7.03 7.95; F13 13.99 6.21 6.91; F14 14.72 8.13 7.59; F15 14.74 6.43 8.93; O16 11.89 8.03 7.60; O17 11.11 9.74 10.21; C18 10.75 9.15 11.27; C19 11.02 9.82 12.62; F20 12.33 10.08 12.74; F21 10.36 10.98 12.68; F22 10.64 9.05 13.63; O23 10.17 8.03 11.22"}, {"state": "HfF₄", "formula": "HfF₄", "bonded_neighbours_Å": {"Hf1": "F5 1.89, F2 1.89, F4 1.89, F3 1.89"}, "bader_charges_e": {"Hf1": 2.78, "F5": -0.69}}]}, "notes_on_the_results": {"doubts": ["In the surface with 2 CF₃COO on its Hf atom and 2 F fewer, 5 atoms that lay over 6 Å from the site have moved by over 0.9 Å, so its energy includes a wider rearrangement, and may depend on the cell."]}, "run_times": ["r²SCAN+rVV10 relaxation in our DFT code, with the learned potential PET-MAD choosing the steps, 54 runs (127 to 150 atoms): 49 to 433 s each on 16 vCPUs (AMD EPYC, AMD EPYC 9755, Intel Xeon).", "r²SCAN+rVV10 single point in our DFT code, with a search for lower electronic states, 54 runs (127 to 150 atoms): 107 to 1,482 s each on 16 vCPUs (AMD EPYC, AMD EPYC 9755, Intel Xeon, Intel Xeon 6975P-C, Intel Xeon Platinum 8488C).", "search for low forms with the learned potential PET-MAD and D3(BJ), 15 runs (127 to 150 atoms): 947 to 7,821 s each on 16 vCPUs (AMD EPYC, Intel Xeon).", "search for low forms with the learned potential PET-MAD and D3(BJ), 2 runs (132 atoms): 2,645 to 3,143 s each on 32 vCPUs (AMD EPYC).", "rev-vdW-DF2 single point in our DFT code, with a search for lower electronic states, 5 runs (127 to 150 atoms): 71 to 195 s each on 16 vCPUs (AMD EPYC, AMD EPYC 9755).", "RPBE single point in our DFT code, with a search for lower electronic states, 5 runs (127 to 150 atoms): 51 to 165 s each on 16 vCPUs (AMD EPYC, AMD EPYC 9755).", "HSE06-D3(BJ) single point in our DFT code, with a search for lower electronic states, 5 runs (127 to 150 atoms): 23 to 32 s each on one H100.", "ωB97M-V single point in our DFT code, with a search for lower electronic states, 5 runs (127 to 150 atoms): 56 to 69 s each on one H100.", "search for a molecule's low forms with the learned potential OrbMol-v2, 4 runs (2 to 23 atoms): 16 to 43 s each on 8 vCPUs (AMD EPYC, Intel Xeon).", "r²SCAN+rVV10 relaxation of a molecule in our DFT code, with the learned potential OrbMol-v2 choosing the steps, 5 runs (2 to 23 atoms): 12 to 156 s each on 16 vCPUs (AMD EPYC, Intel Xeon).", "r²SCAN+rVV10 single point of a molecule in our DFT code, with a search for lower electronic states, 3 runs (2 to 8 atoms): 32 to 57 s each on 8 vCPUs (AMD EPYC).", "rev-vdW-DF2 single point of a molecule in our DFT code, with a search for lower electronic states, 3 runs (2 to 8 atoms): 18 to 27 s each on 8 vCPUs (AMD EPYC).", "RPBE single point of a molecule in our DFT code, with a search for lower electronic states, 3 runs (2 to 8 atoms): 9 to 14 s each on 8 vCPUs (AMD EPYC).", "HSE06-D3(BJ) single point of a molecule in our DFT code, with a search for lower electronic states, 2 runs (5 to 8 atoms): 11 to 15 s each on one H200.", "ωB97M-V single point of a molecule in our DFT code, with a search for lower electronic states (8 atoms): 19 s on one H200.", "HSE06-D3(BJ) single point of a molecule in our DFT code, with a search for lower electronic states (2 atoms): 19 s on 8 vCPUs (AMD EPYC).", "ωB97M-V single point of a molecule in our DFT code, with a search for lower electronic states (2 atoms): 66 s on 8 vCPUs (AMD EPYC).", "r²SCAN+rVV10 single point of a molecule in our DFT code, with a search for lower electronic states, 2 runs (23 atoms): 200 to 289 s each on 16 vCPUs (Intel Xeon).", "rev-vdW-DF2 single point of a molecule in our DFT code, with a search for lower electronic states (23 atoms): 113 s on 16 vCPUs (Intel Xeon).", "RPBE single point of a molecule in our DFT code, with a search for lower electronic states (23 atoms): 79 s on 16 vCPUs (Intel Xeon).", "HSE06-D3(BJ) single point of a molecule in our DFT code, with a search for lower electronic states (23 atoms): 136 s on 16 vCPUs (AMD EPYC).", "ωB97M-V single point of a molecule in our DFT code, with a search for lower electronic states (23 atoms): 684 s on 16 vCPUs (Intel Xeon).", "ωB97M-V single point of a molecule in our DFT code, with a search for lower electronic states (5 atoms): 17 s on one H100."]}